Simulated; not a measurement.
{"formula": "Pb2CuO(PO4)(SO4)", "space_group": "P2_1/m", "property": "point defect", "of": {"defect": "Pb vacancy", "site": ["Pb", "2e", 0.2702, 0.25, 0.3775]}, "method": {"name": "r²SCAN supercell at one k-point, searched from several starting structures in PBEsol, corrected for its size, and set against HSE06's band edges", "program": "VASP 6.6.1, with our DFT code for the band edges and the permittivity, and pydefect 0.10.1 for the correction"}, "notes": ["Only the nearest neighbours are listed, so longer bonds may be left out.", "The remaining notes are on the crystal's structure and ground state.", "r²SCAN binds monovalent Cu in oxides too weakly against divalent Cu and the metal, by about 0.1 eV for each Cu atom in our test against measurement. So it makes Cu₂O unstable against CuO and Cu, though the real one is stable.", "r²SCAN puts Cu's and Ag's filled d levels too high, so such a compound's gap is typically 0.8 to 1.5 eV too narrow, and can close."], "caution": "Some of these results are doubtful; see the notes after them.", "structure": {"cell": {"a": 8.331, "b": 5.616, "c": 8.432, "beta": 111.32}, "sites": [["Pb", "2e", 0.2702, 0.25, 0.3775], ["Pb", "2e", 0.7079, 0.25, 0.239], ["Cu", "2a", 0, 0, 0], ["P", "2e", 0.9839, 0.25, 0.6704], ["S", "2e", 0.5489, 0.25, 0.8117], ["O", "2e", 0.1126, 0.25, 0.5826], ["O", "2e", 0.1421, 0.25, 0.0716], ["O", "2e", 0.4493, 0.25, 0.9242], ["O", "2e", 0.7353, 0.25, 0.9111], ["O", "2e", 0.7948, 0.25, 0.5505], ["O", "4f", 0.0145, 0.0197, 0.7841], ["O", "4f", 0.4979, 0.5344, 0.3013]], "relaxed_in": "r²SCAN", "starting_structure": "a calculated one from the Materials Project"}, "values": {"stable_charges": null, "transition_levels": null, "formation_energy_with_fermi_level_at_valence_band_top_eV": null, "formation_energy_with_fermi_level_in_mid_gap_eV": null}, "ground_state": {"method": "r²SCAN", "program": "our DFT code", "energy_above_hull_meV_per_atom": 29, "magnetic_order": "none"}, "notes_on_the_results": {"notes": ["Charges from +2 to −4 were calculated, in a supercell of 56 atoms whose images lie 9.5 Å apart. There, at one mean-value k-point, away from Γ, VASP relaxed 68 defect structures with PBEsol, and then, with r²SCAN, the best at each charge that the defect held. A relaxation stops, often at its first step in the second functional, once it is predicted to gain under 4 meV more in the first or 8 meV in the second, and that gain is counted. One that runs out of steps may have up to 50 meV left. The size correction (after Kumagai and Oba) uses a static permittivity taken as 17 to 88 by axis. In our DFT code's perturbation theory with r²SCAN a polar vibration is too near zero in frequency to fix the permittivity, and that vibration is taken as real and very soft. Of two sites it is on the one that is lowest at a charge of −4, by 0.13 eV in PBEsol. Its other charges were started only there, and on another site its levels may differ.", "The band edges are HSE06's, by our DFT code, 2.3 eV apart. Aligned by the mean electrostatic potential, HSE06's valence-band top lies 0.96 eV below r²SCAN's, and its conduction-band bottom 0.43 eV above r²SCAN's, whose gap is 0.96 eV with the supercell's settings. These values leave out spin–orbit coupling, which hardly changes the ground state's gap. Unless it is said below, a deep level stays put while those edges move, so its depth changes by that edge's shift.", "The defect's levels aren't settled, since at a charge of +2 the whole cell rearranged. Started from the same rearrangement, the perfect supercell gains nothing that matters in PBEsol, so the rearrangement is the defect's own, and reaches too far for this cell.", "The study goes on without counting those runs of the defect, so none of the numbers below is settled. That leaves no calculated state at a charge of +2, though one there may be stable. It may lie far lower, so any formation energy below may be far too high, and any charge beyond those that were calculated is a guess. As the Fermi level rises through the gap, the defect's charge goes from 0 to −1, then −2. (0/−1) lies 0.30 eV above the valence-band top and 2.05 eV below the conduction-band bottom. (−1/−2) lies 1.37 eV above the valence-band top and 0.98 eV below the conduction-band bottom.", "At a charge of −2, its 6 nearest O (at first 2.41 to 2.73 Å away) move about 0.05 Å outwards. At a charge of −1, with one unpaired electron and 81% of the atoms' spin on one O, its 6 nearest O (at first 2.41 to 2.73 Å away) move by up to 0.1 Å outwards and 0.1 Å inwards. At a charge of 0, one O atom nearby moves 1.7 Å towards the site, and then has 1 O at 1.44 Å and 1 S at 1.70 Å, while 2 other O atoms move 1.0 to 1.4 Å towards the site.", "Formation energy, not settled: 2.31 eV with the Fermi level in mid-gap (3.19 eV at the valence-band top and 0.16 eV at the conduction-band bottom), with a chemical potential, counted from the element at 0 K, of −3.22 eV for Pb, in equilibrium with solid Cu₃O₄ (structure by analogy), solid Pb₃(PO₄)₂ from the Materials Project and solid Pb₃Cu₃(PO₄)₄ from the Materials Project. By these energies the crystal can't form from O₂ at 1000 K and 1 bar (−1.10 eV for O), so, of the growths that its competing phases allow, the one that needs the least of that gas is taken, whether or not it is the best. These energies put the crystal 28 meV per atom above its competing phases of other formulas, which is within the functional's error, so it is taken as level with them, which narrows the chemical potentials' range or fixes them.", "At a charge of −2 the defect can capture a hole from the valence-band top, which frees 1.37 eV. Its luminescence isn't settled, since its levels aren't, so these numbers are only for information. The atoms then move, by 2.7 amu^½ Å in mass-weighted distance, and give 0.33 eV to phonons, so the emission peaks at 1.04 eV. Of that relaxation, 0.17 eV is the correction for the cell's size, mostly for the ions' polarisation beyond it. The motion and its forces are only those within the cell. By the forces that set off that motion, the phonons' mean energy is 67 meV, and so the Huang–Rhys factor is 5.0. That makes the band 0.35 eV wide at half its height in the cold, and 0.38 eV at 300 K. The two states' parabolas cross 0.81 eV up, which is the classical barrier to capture without light. Any error in HSE06's gap passes into these energies.", "At a charge of +2, 0 and −2 at least one starting structure didn't settle, or rearranged the whole cell, and is left out. At a charge of −2 or above, the vacancy's holes can bond the anions around it in many ways. So further starting structures brought those anions together, or moved one towards the empty site. The most promising new structures, if any, were also relaxed in r²SCAN, and count where it finds them clearly lower. A still lower one isn't ruled out. (0/−1) lies inside r²SCAN's own valence band, and is in the gap only if it really stays put while that edge moves to HSE06's.", "These further numbers aren't settled. A state at a charge of +2 isn't counted, since the whole cell rearranged. If it is counted, then by r²SCAN's own states, at +2, 0, −1 and −2, (+2/−1) lies 1.10 eV above the valence-band top."], "on_the_method": {"known_error": "This sort of defect wasn't checked systematically, but donors' levels deeper than 0.1 eV were 0.4 eV from measured ones on average, and anion vacancies' 0.6 eV; formation energies were 0.5 eV off for Schottky and Frenkel pairs, nearly all in halides, and a like calculation of neutral oxygen vacancies was 0.8 eV off."}}, "run_times": {"this_property": ["Our DFT code, r²SCAN single point (28 atoms, 32 k-points): 11 s on 4 vCPUs (AMD EPYC).", "Our DFT code, r²SCAN single point (28 atoms, 120 k-points): 7 s on 16 vCPUs (AMD EPYC).", "Our DFT code, HSE06 single point with band energies (28 atoms, 48 k-points, bands at 3 k-points): 4.6 min on 16 vCPUs (AMD EPYC).", "Our DFT code, r²SCAN single point with band energies (28 atoms, 48 k-points, bands at 4 k-points): 6 s on 16 vCPUs (AMD EPYC).", "Our DFT code, r²SCAN DFPT Γ-point phonons, permittivity and Born charges with their ground state (28 atoms, 72 k-points, further k-points of its own for the field's response): 2.3 min on 16 vCPUs (AMD EPYC).", "Our DFT code, r²SCAN DFPT Γ-point phonons with their ground state (28 atoms, 252 k-points): 22 min on 16 vCPUs (Intel Xeon).", "pydefect, finite-size charge corrections, 53 runs: 2 to 3 s each on 4 vCPUs, summing to 2.1 min.", "Its runs, timed or not, include those on the perfect crystal, and any on an element, but not those behind its hull of competing phases."]}}